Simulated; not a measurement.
{"formula": "Ca3Zn9Ga2", "space_group": "Immm", "property": "plasma frequency and Fermi velocity", "method": {"name": "r²SCAN", "program": "The DFT code and BoltzTraP2 26.3.1", "known_error": "In our tests on 28 metals, its plasma frequencies missed the measured ones by 13% in the median and were mostly too high, most of all in the magnets Fe and FeSn, at 1.7 and 2.6 times the measured."}, "notes": ["BoltzTraP2 interpolated the bands from 1031 irreducible k-points. The sums over the Fermi surface are at 300 K, without spin–orbit coupling. The plasma frequency is Drude's, unscreened. All electrons are taken to have one mean free path λ, which isn't calculated. Correlations that make electrons heavier are left out."], "values": {"plasma_frequency_eV": 4.89, "rms_fermi_velocity_1e5_m_per_s": 7.15, "resistivity_times_mean_free_path_1e-16_ohm_m2": 15.5, "lowest_plasma_frequency_eV": 4.31, "highest_plasma_frequency_eV": 5.62, "resistivity_times_mean_free_path_along_best_axis_1e-16_ohm_m2": 12.0, "resistivity_times_mean_free_path_along_worst_axis_1e-16_ohm_m2": 19.7}, "structure": {"cell": {"a": 4.279, "b": 9.375, "c": 12.753}, "sites": [["Ca", "2a", 0, 0, 0], ["Ca", "4i", 0, 0, 0.3031], ["Zn", "2d", 0.5, 0, 0.5], ["Zn", "8l", 0, 0.2811, 0.1324], ["Zn", "8l", 0, 0.3619, 0.3333], ["Ga", "4h", 0, 0.2053, 0.5]], "relaxed_in": "r²SCAN", "starting_structure": "a calculated one from the Alexandria database"}, "ground_state": {"method": "r²SCAN", "program": "dft", "energy_above_hull_meV_per_atom": 52, "magnetic_order": "none"}, "notes_on_the_results": {"notes": ["The plasma frequency is 5.62 eV along a, 4.66 along b and 4.31 along c, with a root mean square of 4.89. On their own k-mesh, these sums have 0.33 states per eV and atom at the Fermi level.", "The resistivity times λ is 12.0 × 10⁻¹⁶ Ω m² along a, 16.7 along b and 19.7 along c, with a harmonic mean of 15.5."]}, "run_times": {"this_property": ["r²SCAN single point with band energies, 7 runs (14 atoms, 189 k-points): from 12 s (bands at 54 k-points) to 50 s (bands at 320 k-points) on 16 vCPUs, summing to 3.8 min.", "BoltzTraP2, band interpolation and Boltzmann transport, 4 runs (14 atoms, 8 bands): from 3 s (54 irreducible k-points) to 13 s (1,031 irreducible k-points) on 4 vCPUs (AMD EPYC), summing to 30 s.", "Together these used 62 vCPU-minutes."]}}